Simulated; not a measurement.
{"series": "Guests making the same hops into vacancies of amorphous Mo₂C, in which only the guest changes", "guest": "In", "host": "amorphous Mo₂C", "what": "One In atom on a site of Mo, hopping into a vacancy of that site's element beside it. A real glass needn't diffuse by vacancies, which can close up, above all when it's warm.", "method": "Plane-wave PAW DFT in our DFT code, in neutral cells at the host's own lattice, with a Gaussian smearing of 0.1 eV and no vibrational terms. r²SCAN relaxed the atoms to about 0.025 eV/Å, and ran climbing-image elastic bands to 0.06, at the one k-point (¼, ¼, ¼) and without the program's default test that a top has only one unstable direction. Its energies are single points with a search for lower electronic states, on a shifted 2×2×2 mesh, with a smooth cutoff centred on 510 eV, and are extrapolated to no smearing. PBEsol and RPBE have the same structures, scaled to the host's volume in that functional, with no relaxation or search of their own, so a very low barrier can come out negative. They start from r²SCAN's state, or for a foreign guest from V to Ni afresh, with a moment on it.", "search": "The learned potential PET-MAD-S 1.6 tried 24 random vacancies, each with up to three of its nearest like atoms. 24 stayed open at both ends of a hop with a barrier, and each took its easiest such hop. r²SCAN ran 12 of them for the host's own atom, and these are among those that it confirmed. So they aren't a fair sample of all its sites, and probably favour that atom over a guest. A guest starts from that atom's band. The potential also relaxed three bowed paths for it, and r²SCAN ran the lowest that went another way, if that was about as low. Other neighbours' hops, and the vacancy's way back round the guest, weren't tried.", "definitions": "The substitution energy is that of exchanging a host atom for the guest, with both elements as reservoirs. It and the binding count from any lower state to which the host relaxed once its atom was put back (host_settled_by_eV). A vacancy's formation energy is against its own element too. The binding is positive where the guest makes the vacancy cheaper to form. The barrier is the path's top over its start. The activation over the host's own atom is the guest's barrier, less that atom's on the same hop and less the binding. An element's reference is its crystal, relaxed in each functional: body-centred tetragonal In; body-centred cubic Mo. A rate is (kT/h) exp(−barrier/kT), with that prefactor assumed, for a guest that is already at the start. It ignores the hop back, and so is no rate of diffusion. Neighbours lie within 0.45 Å of the sum of the two covalent radii. Charges and volumes are Bader's, and are null where the program warned of unstable basins at or beside the guest, and for Be, whose charges proved erratic. Moments are Hirshfeld's, and in a host that is otherwise no magnet a small one on the cell alone may be an artefact. atoms_near lists those within 3.6 Å of the guest, by their x, y and z from it in Å. band is at the one k-point, and gives each image's distance of the guest from its start in Å, and its energy in eV. Of the other bands, an unfinished one was usually stopped as too high, so its top is no saddle, and one to no well ends under 0.05 eV below its top. band's_warnings are the program's own codes. estimated_change_at_a_relaxed_volume_eV comes from the pressures and the bulk modulus, and isn't included in any value.", "lab_check": "This sort of host hasn't been checked. In metallic glasses, changes between guests in the main method's mean activation over the host's own atom missed those in measured activation energies of diffusion by 105% of their size.", "known_errors": "Sites differ, and one guest's barriers in one host scatter by a median 60% of their mean. A missed path leaves a barrier too high. Twice as many bowed paths from another seed moved 48 barriers by a mean of 0.000 eV (0.0% of their mean size). Going from the one k-point to the mesh moved 1309 barriers of voids and vacancies by a mean of 0.05 eV (5% of their mean size), and a 3×3×3 mesh then moved 16 voids' barriers by a mean of 0.02 eV (1% of their mean size). VASP's r²SCAN, on the same structures, differed from 23 barriers by a mean of 0.005 eV (0.5% of their mean size). The test of a top's order left 13 voids' barriers unchanged, 12 of them in metallic glasses. Three more, in trial cells of nitrides, gave no comparison, as the repeat found a lower start. No larger cell was tried.", "the_host": {"cells": "3 periodic cells with no surface, chosen from four or five for a low energy and no strong Bragg peak, though so small a cell can be partly ordered or demixed. Learned potentials quenched them from the melt (NEP89, under 1 GPa, at about 40 and 200 K/ps). The learned PET-MAD-S 1.6 annealed each briefly and kept whichever of 470 or more local disturbances, swaps of unlike atoms among them, lowered it, and r²SCAN relaxed it to about zero stress. Such a glass can still settle further, and a deposited film can be more porous, less pure or crystalline.", "atoms_in_a_cell": {"C": 36, "Mo": 72}, "in_r²SCAN_without_spin": {"density_g_cm3": 9.02, "one_cell's_rough_bulk_modulus_GPa": 280, "states_at_the_Fermi_level_per_eV_and_atom": 0.53, "mean_Bader_charges_e": {"C": -1.48, "Mo": 0.74}}}, "over_the_hops": {"on_Mo_sites": {"substitution_energy_eV": {"count": 4, "mean": {"r²SCAN": 1.49, "PBEsol": 1.58, "RPBE": 1.72}, "r²SCAN's_range": [1.04, 2.28], "r²SCAN's_standard_error": 0.29, "methods'_agreement_beyond_0.05_eV": {"on_each_member's_sign": {"agree": 4, "disagree": 0}, "on_each_pair's_order": {"agree": 5, "disagree": 0, "too_close_to_tell": 1}}}, "binding_to_the_vacancy_eV": {"count": 3, "mean": {"r²SCAN": 0.52, "PBEsol": 0.56, "RPBE": 0.53}, "r²SCAN's_range": [0.36, 0.65], "r²SCAN's_standard_error": 0.09, "methods'_agreement_beyond_0.05_eV": {"on_each_member's_sign": {"agree": 3, "disagree": 0}, "on_each_pair's_order": {"agree": 3, "disagree": 0}}}, "barrier_eV": {"count": 2, "mean": {"r²SCAN": 0.4, "PBEsol": 0.39, "RPBE": 0.33}, "r²SCAN's_range": [0.12, 0.68], "r²SCAN's_standard_error": 0.28, "methods'_agreement_beyond_0.05_eV": {"on_each_member's_sign": {"agree": 2, "disagree": 0}, "on_each_pair's_order": {"agree": 1, "disagree": 0}}}, "activation_over_the_host's_own_atom_eV": {"count": 2, "mean": {"r²SCAN": -1.26, "PBEsol": -1.32, "RPBE": -1.3}, "r²SCAN's_range": [-2.1, -0.43], "r²SCAN's_standard_error": 0.83, "methods'_agreement_beyond_0.05_eV": {"on_each_member's_sign": {"agree": 2, "disagree": 0}, "on_each_pair's_order": {"agree": 1, "disagree": 0}}}}}, "hops": [{"hop": 1, "cell": 1, "between_sites_of": "Mo", "no_barrier": "From both sites the guest relaxed to within 1 Å of one place, so it makes no hop between them.", "substitution_energy_eV": {"r²SCAN": 1.05, "PBEsol": 1.09, "RPBE": 1.28}, "binding_to_the_vacancy_eV": {"r²SCAN": 0.54, "PBEsol": 0.56, "RPBE": 0.52}, "barrier_of_the_host's_own_atom_eV": {"r²SCAN": 0.32, "PBEsol": 0.25, "RPBE": 0.34}, "vacancy's_formation_energy_with_no_guest_eV": {"r²SCAN": 1.56, "PBEsol": 1.97, "RPBE": 1.5}, "in_r²SCAN": {"with_no_vacancy": {"distance_from_the_site_Å": 0.3, "neighbours": {"C": {"count": 1, "shortest_Å": 2.47, "mean_Å": 2.47}, "Mo": {"count": 9, "shortest_Å": 2.65, "mean_Å": 2.81}}, "charge_e": 0.04, "volume_Å³": 16.5, "moment_μB": 0.0}, "at_the_start": {"neighbours": {"C": {"count": 1, "shortest_Å": 2.28, "mean_Å": 2.28}, "Mo": {"count": 8, "shortest_Å": 2.72, "mean_Å": 2.87}}, "charge_e": 0.23, "volume_Å³": 18.2, "moment_μB": 0.0, "atoms_near": "C 1.05 0.92 1.80; Mo 0.11 1.75 -2.08; C -2.25 -1.60 -0.46; Mo 0.63 -1.30 2.40; Mo -1.54 -0.68 -2.25; Mo 2.25 -1.78 -0.08; Mo -0.65 -2.80 0.20; Mo 2.05 2.05 0.00; Mo -2.36 -0.83 1.68; Mo 1.92 -0.37 -2.30; C -1.42 2.73 -0.96; Mo 2.92 0.16 1.95"}}}, {"hop": 2, "cell": 1, "between_sites_of": "Mo", "barrier_eV": {"r²SCAN": 0.12, "PBEsol": 0.18, "RPBE": 0.09}, "end_over_start_eV": {"r²SCAN": -0.09, "PBEsol": -0.03, "RPBE": -0.13}, "substitution_energy_eV": {"r²SCAN": 2.28, "PBEsol": 2.48, "RPBE": 2.52}, "binding_to_the_vacancy_eV": {"r²SCAN": 0.65, "PBEsol": 0.76, "RPBE": 0.67}, "activation_over_the_host's_own_atom_eV": {"r²SCAN": -2.1, "PBEsol": -2.14, "RPBE": -2.14}, "barrier_of_the_host's_own_atom_eV": {"r²SCAN": 1.57, "PBEsol": 1.57, "RPBE": 1.57}, "vacancy's_formation_energy_with_no_guest_eV": {"r²SCAN": 2.3, "PBEsol": 2.8, "RPBE": 2.22}, "log10_of_the_hop's_rate_per_s": {"100 °C": {"r²SCAN": 11.2, "PBEsol": 10.4, "RPBE": 11.7, "spread": 1.3}, "400 °C": {"r²SCAN": 12.2, "PBEsol": 11.8, "RPBE": 12.5, "spread": 0.7}}, "in_r²SCAN": {"with_no_vacancy": {"distance_from_the_site_Å": 0.2, "neighbours": {"C": {"count": 1, "shortest_Å": 2.35, "mean_Å": 2.35}, "Mo": {"count": 11, "shortest_Å": 2.77, "mean_Å": 2.94}}, "charge_e": 0.34, "volume_Å³": 15.6, "moment_μB": 0.0}, "at_the_start": {"neighbours": {"C": {"count": 3, "shortest_Å": 2.35, "mean_Å": 2.52}, "Mo": {"count": 8, "shortest_Å": 2.75, "mean_Å": 2.95}}, "charge_e": 0.65, "volume_Å³": 16.4, "moment_μB": 0.0, "atoms_near": "C -1.68 1.59 -0.43; C -0.67 -1.43 -2.06; C 1.71 -0.62 1.86; Mo 2.74 0.18 0.17; C -1.22 -0.37 2.48; Mo -2.43 -0.34 -1.36; Mo -1.41 1.78 1.75; Mo -0.98 -2.69 -0.36; Mo 1.27 2.41 1.01; Mo 1.57 -1.64 -2.00; Mo 1.62 -2.54 0.58; C 2.29 2.03 -0.73; Mo -2.99 -0.42 1.26; Mo 0.43 0.88 3.41"}, "at_the_top": {"neighbours": {"C": {"count": 2, "shortest_Å": 2.19, "mean_Å": 2.33}, "Mo": {"count": 6, "shortest_Å": 2.73, "mean_Å": 2.95}}, "charge_e": 0.79, "volume_Å³": 16.9, "moment_μB": 0.0, "atoms_near": "C -2.01 0.66 0.58; C -0.79 -1.85 -1.43; Mo 2.62 -0.25 0.74; C 2.21 1.67 -0.11; Mo 1.17 2.02 1.63; Mo -2.62 -0.80 -0.77; Mo 1.43 -2.03 -1.40; C 1.50 -1.06 2.34; Mo -1.42 1.31 2.41; Mo -1.08 -3.11 0.25; C -0.72 1.24 -2.98; Mo -0.98 -0.81 -3.17; C -1.31 -0.82 3.11; Mo 1.54 -2.92 1.18; C 3.21 -0.91 -1.16"}, "moving_most_across_the_top": "the guest", "at_the_end": {"neighbours": {"C": {"count": 2, "shortest_Å": 2.34, "mean_Å": 2.45}, "Mo": {"count": 8, "shortest_Å": 2.87, "mean_Å": 3.07}}, "charge_e": 0.74, "volume_Å³": 16.9, "moment_μB": 0.0}, "jump_Å": 1.62, "neighbours_left_behind": 6, "other_atoms_that_moved_over_1_Å": [], "band": [[0.0, 0.0], [0.1, 0.04], [0.2, 0.09], [0.4, 0.14], [0.8, 0.18], [0.9, 0.16], [1.4, 0.05], [1.6, 0.0]], "moved_with_spin": false, "rise_in_the_cell's_pressure_from_start_to_top_GPa": 0.46, "estimated_change_at_a_relaxed_volume_eV": {"barrier": -0.01}}}, {"hop": 3, "cell": 2, "between_sites_of": "Mo", "no_barrier": "From both sites the guest relaxed to within 1 Å of one place, so it makes no hop between them.", "no_binding": "The guest's places with and without the vacancy are 1.8 Å apart, so the difference between two sites might count as binding.", "doubts": ["At the start, the guest lies over 1 Å from its place in the hop of the host's own atom."], "substitution_energy_eV": {"r²SCAN": 1.04, "PBEsol": 1.07, "RPBE": 1.24}, "barrier_of_the_host's_own_atom_eV": {"r²SCAN": 0.85, "PBEsol": 0.68, "RPBE": 0.78}, "vacancy's_formation_energy_with_no_guest_eV": {"r²SCAN": 2.46, "PBEsol": 2.88, "RPBE": 2.36}, "in_r²SCAN": {"with_no_vacancy": {"distance_from_the_site_Å": 0.2, "neighbours": {"C": {"count": 1, "shortest_Å": 2.38, "mean_Å": 2.38}, "Mo": {"count": 10, "shortest_Å": 2.67, "mean_Å": 2.89}}, "charge_e": 0.23, "volume_Å³": 16.3, "moment_μB": 0.0}, "at_the_start": {"neighbours": {"Mo": {"count": 7, "shortest_Å": 2.75, "mean_Å": 2.88}}, "charge_e": 0.39, "volume_Å³": 17.8, "moment_μB": 0.0, "atoms_near": "C -2.58 0.53 -0.24; C 0.02 -2.30 -1.31; Mo 2.60 -0.52 0.71; Mo -1.92 1.31 1.54; Mo -1.48 1.86 -1.47; C -1.15 0.09 -2.57; Mo 0.48 -2.69 0.76; Mo -0.59 -0.65 2.77; Mo 2.34 1.32 -1.30; Mo 1.85 -1.53 -1.95; C 0.59 2.43 -2.00; C 2.67 1.65 1.01; Mo -3.13 -1.34 0.66; C 0.01 1.42 3.29"}}}, {"hop": 4, "cell": 3, "between_sites_of": "Mo", "barrier_eV": {"r²SCAN": 0.68, "PBEsol": 0.59, "RPBE": 0.57}, "end_over_start_eV": {"r²SCAN": -0.15, "PBEsol": -0.25, "RPBE": -0.19}, "substitution_energy_eV": {"r²SCAN": 1.59, "PBEsol": 1.7, "RPBE": 1.84}, "binding_to_the_vacancy_eV": {"r²SCAN": 0.36, "PBEsol": 0.38, "RPBE": 0.41}, "activation_over_the_host's_own_atom_eV": {"r²SCAN": -0.43, "PBEsol": -0.5, "RPBE": -0.45}, "barrier_of_the_host's_own_atom_eV": {"r²SCAN": 0.75, "PBEsol": 0.71, "RPBE": 0.61}, "vacancy's_formation_energy_with_no_guest_eV": {"r²SCAN": 1.33, "PBEsol": 1.71, "RPBE": 1.27}, "log10_of_the_hop's_rate_per_s": {"100 °C": {"r²SCAN": 3.7, "PBEsol": 4.9, "RPBE": 5.2, "spread": 1.5}, "400 °C": {"r²SCAN": 8.1, "PBEsol": 8.7, "RPBE": 8.9, "spread": 0.8}}, "in_r²SCAN": {"with_no_vacancy": {"distance_from_the_site_Å": 0.3, "neighbours": {"C": {"count": 3, "shortest_Å": 2.46, "mean_Å": 2.57}, "Mo": {"count": 10, "shortest_Å": 2.63, "mean_Å": 2.86}}, "charge_e": 0.21, "volume_Å³": 15.4, "moment_μB": 0.0}, "at_the_start": {"neighbours": {"C": {"count": 2, "shortest_Å": 2.4, "mean_Å": 2.44}, "Mo": {"count": 9, "shortest_Å": 2.63, "mean_Å": 2.9}}, "charge_e": 0.35, "volume_Å³": 16.2, "moment_μB": 0.0, "atoms_near": "C 1.16 2.10 0.09; C -1.02 0.46 2.22; Mo 1.46 -2.11 0.56; C 2.06 -1.10 -1.35; Mo -0.54 2.25 -1.42; Mo -2.58 0.36 0.77; Mo 2.74 0.51 -0.31; Mo -1.52 -0.19 -2.40; Mo -1.00 -1.58 2.30; Mo -1.72 -2.36 -0.57; Mo 0.60 -2.30 -2.15; Mo 1.45 0.36 -2.87; C -2.78 -1.71 1.18; Mo -0.98 2.53 2.23"}, "at_the_top": {"neighbours": {"C": {"count": 2, "shortest_Å": 2.15, "mean_Å": 2.21}, "Mo": {"count": 8, "shortest_Å": 2.69, "mean_Å": 2.96}}, "charge_e": 0.52, "volume_Å³": 17.3, "moment_μB": 0.0, "atoms_near": "C -1.73 0.02 1.28; C 0.82 1.76 -1.18; Mo 0.83 -2.50 -0.53; Mo 2.25 0.09 -1.48; Mo -1.56 -2.08 1.26; Mo -1.58 2.13 1.23; Mo -2.99 -0.09 -0.36; Mo 2.02 2.23 0.55; Mo -1.07 1.71 -2.43; C 1.48 -1.51 -2.40; Mo -0.69 0.22 3.20; Mo 3.07 -1.48 0.75; C 3.47 0.58 0.34; Mo 0.91 -2.11 2.72; C 0.11 -3.37 1.25"}, "moving_most_across_the_top": "the guest", "at_the_end": {"neighbours": {"C": {"count": 1, "shortest_Å": 2.35, "mean_Å": 2.35}, "Mo": {"count": 10, "shortest_Å": 2.7, "mean_Å": 2.96}}, "charge_e": 0.37, "volume_Å³": 16.2, "moment_μB": 0.0}, "jump_Å": 2.51, "neighbours_left_behind": 7, "other_atoms_that_moved_over_1_Å": [], "band": [[0.0, 0.0], [0.3, 0.13], [0.8, 0.47], [1.3, 0.65], [1.8, 0.4], [2.3, -0.06], [2.5, -0.19]], "moved_with_spin": false, "rise_in_the_cell's_pressure_from_start_to_top_GPa": 0.05, "estimated_change_at_a_relaxed_volume_eV": {"barrier": 0.0}}}], "run_times": ["r²SCAN relaxations and elastic bands in our DFT code, for a hop into a vacancy, 4 runs (107 atoms): 26 to 34 s each on one H200.", "searches for lower electronic states, and single points in r²SCAN, PBEsol and RPBE, in our DFT code, 5 runs (107 to 108 atoms): 27 to 96 s each on one H200.", "a search for paths on the learned potential PET-MAD-S 1.6, 4 runs (107 atoms): 47 to 430 s each on 4 vCPUs (AMD EPYC, Intel Xeon).", "r²SCAN relaxations and elastic bands in our DFT code, for a hop into a vacancy, 4 runs (107 atoms): 15 to 27 s each on one H100.", "searches for lower electronic states, and single points in r²SCAN, PBEsol and RPBE, in our DFT code, 10 runs (107 to 108 atoms): 28 to 79 s each on one H100.", "r²SCAN relaxations in our DFT code, of a guest on the host's site, 4 runs (108 atoms): 112 to 202 s each on 8 vCPUs (AMD EPYC 9755).", "r²SCAN relaxation of an element's crystal in our DFT code, 2 runs (1 atoms): 9 to 19 s each on 8 vCPUs (AMD EPYC).", "PBEsol relaxation of an element's crystal in our DFT code, 2 runs (1 atoms): 7 to 16 s each on 8 vCPUs (AMD EPYC).", "RPBE relaxation of an element's crystal in our DFT code, 2 runs (1 atoms): 6 to 20 s each on 8 vCPUs (AMD EPYC)."]}